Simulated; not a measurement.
{"formula": "AlOsO4", "space_group": "I4_1md", "property": "relaxed structure and formation energy", "method": {"name": "r²SCAN", "program": "dft", "known_error": "On oxides and halides in our tests, it missed measured formation enthalpies by 0.07 eV per atom and volumes by 1% on average. Its competing phases and elements may have used any of our builds. Put on one zero, their energies agreed within 0.13 meV per atom in nine of ten, but about one magnetic run in fifty ended in another state."}, "notes": ["A learned potential took the relaxation's first steps, and DFT finished it. No distortion of lower symmetry was looked for, except any that an order of spins or orbitals brings, so the crystal may be unstable against one.", "The values with spin–orbit coupling rest on a further run, with no atom moved and the spins started along c. All the others leave it out.", "The hull is built from a list of measured and predicted phases of these elements, in the same method. Most of those were relaxed by a learned potential and then loosely by DFT, which in a few left the potential's cell as it was.", "In our tests the cohesive energies of 22 transition metals missed by 0.4 eV per atom on average, and a compound carries its elements' errors in proportion.", "A label such as O1 counts that element's sites, in the structure's order.", "The formation energy is relative to fcc Al, hcp Os and O₂ molecules.", "Our list of phases has no other structure of this formula, so none was compared.", "Its two gaps alone don't show whether spin–orbit coupling has inverted the bands.", "The magnetic orders were compared without spin–orbit coupling, which is strong on Os, and can change which is lowest.", "r²SCAN can choose the wrong magnetic order, or give one to a crystal that really has none."], "caution": "Some of these results are doubtful; see the notes after them.", "structure": {"cell": {"a": 6.348, "c": 5.893}, "sites": [["Al", "4a", 0, 0, 0], ["Os", "4a", 0, 0, 0.4883], ["O", "8b", 0, 0.192, 0.7488], ["O", "8b", 0, 0.1984, 0.2402]], "relaxed_in": "r²SCAN", "before_relaxation": {"source": "a calculated one from the Open Quantum Materials Database", "space_group": "I4_1md", "cell": {"a": 6.322, "c": 5.946}, "sites": [["Al", "4a", 0, 0, 0], ["Os", "4a", 0, 0, 0.4874], ["O", "8b", 0, 0.1947, 0.7478], ["O", "8b", 0, 0.1993, 0.2352]]}}, "values": {"formation_energy_eV_per_atom": -2.018, "energy_above_hull_meV_per_atom": 0, "cohesive_energy_eV_per_atom": 5.86, "band_gap_eV": 0.1, "gap_is_direct": true, "least_direct_gap_eV": 0.1, "density_g_per_cm3": 7.87, "volume_Å3_per_atom": 9.9, "magnetic_order": "antiferromagnetic", "kind_of_order_is_decided_in_this_method": true, "net_moment_μB_per_formula_unit": 0.0, "formation_energy_with_spin_orbit_eV_per_atom": -2.02, "band_gap_with_spin_orbit_eV": 0.09, "dimensions_of_bonding": 3, "is_polar": true, "nearest_neighbours_Å": {"Al–O": 1.89, "Os–O": 1.93}, "neighbours": {"Al": "6 O (2 at 1.89 and 4 at 1.92 Å) [AlO₆ octahedron, angles 79 to 99°]", "Os": "6 O (2 at 1.93 and 4 at 1.96 Å) [OsO₆ octahedron, angles 77 to 101°]", "O1": "1 Al at 1.92 Å and 2 Os at 1.96 Å", "O2": "2 Al at 1.89 and 1.92 Å and 1 Os at 1.93 Å"}, "shortest_distances_of_other_pairs_Å": {"Al–Os": 2.88, "Al–Al": 3.5, "Os–Os": 3.5}, "lowest_mixture_of_other_formulas": [{"formula": "Os2O5", "space_group": "C2/c", "share_of_atoms": 0.583, "formation_energy_eV_per_atom": -1.088, "structure_is_from": "OQMD"}, {"formula": "Al2O3", "space_group": "R-3c", "share_of_atoms": 0.417, "formation_energy_eV_per_atom": -3.308, "structure_is_from": "the Materials Project"}], "energy_above_that_mixture_meV_per_atom": -5}, "notes_on_the_results": {"notes": ["Through its 6 O, Al shares edges with 2 Os, and corners with 4 Al (Al–O–Al 133°) and 4 Os. Through its 6 O, Os shares edges with 2 Al, and corners with 4 Al and 4 Os (Os–O–Os 127°).", "The relaxed crystal is itself among the listed phases, one from OQMD.", "The band gap is direct, at the zone-boundary point k = (1, 0, 0). Here k is in the reciprocal axes of the conventional cell.", "Without a U, the gap in r²SCAN of a compound with moments on an open d shell can be several times too narrow."]}, "run_times": {"relaxation_and_ground_state": ["The learned potential PET-MAD, first guess at the structure, which DFT may not use (12 atoms): 12 s on 4 vCPUs (Intel Xeon).", "r²SCAN single point, 6 runs (12 atoms): from 10 s (6×6×6 k-mesh, light settings) to 34 s (7×7×7 k-mesh, spin-polarised) on 4 vCPUs (Intel Xeon), summing to 1.8 min.", "r²SCAN single point, 5 runs (spin-polarised): from 12 s (12 atoms, 9×9×9 k-mesh) to 25 s (24 atoms, 108 k-points, light settings) on 16 vCPUs (Intel Xeon), summing to 83 s.", "r²SCAN relaxation, 5 runs (spin-polarised): from 11 s (12 atoms, 7×7×7 k-mesh, 6 steps) to 45 s (24 atoms, 96 k-points, 7 steps) on 16 vCPUs, summing to 2.5 min.", "r²SCAN single point (24 atoms, 108 k-points, spin-polarised, light settings): 2.4 min on 16 vCPUs (Intel Xeon).", "r²SCAN single point with band energies (12 atoms, 7×7×7 k-mesh, bands at 179 k-points, spin-polarised): 20 s on 16 vCPUs (Intel Xeon).", "r²SCAN single point with band energies, 3 runs (12 atoms, spin-polarised): from 21 s (5×5×5 k-mesh, bands at 12 k-points) to 36 s (7×7×7 k-mesh, bands at 5 k-points) on 4 vCPUs (Intel Xeon), summing to 91 s.", "r²SCAN+SOC single point with band energies, 2 runs (12 atoms, 5×5×5 k-mesh): 10 s (with a search for the band edges over many further k-points) and 13 s (bands at 12 k-points) on 16 vCPUs.", "Together these used 2.1 vCPU-hours."]}}